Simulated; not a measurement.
{"title": "GeH₄(g) → GeH₃* + H*, at an atom of a step's edge and a top atom bonded to it (bare C and bare Si) on otherwise H-covered 4H-SiC(0001) with bilayer steps", "sort": "dissociative adsorption", "process": "epitaxy on 4H-SiC from the vapour, or its doping, pretreatment or contamination", "equation": "GeH₄(g) → GeH₃* + H*", "surface": "H-covered 4H-SiC(0001) with bilayer steps: the face that ends in Si, with a strip of the top bilayer, four zigzag chains wide, that runs along ⟨11-20⟩ and repeats every eight. The slab is two atomic layers thinner between the strips. The site is at the edge that ends in atoms with one dangling bond each. At the other edge, a top atom of Si is bonded to the lower terrace, and one of C bears two H. The terraces are far narrower than an off-axis wafer's, and only one of the polytype's two sorts of bilayer is on top. Each dangling bond bears H, except at the reacting site. The site is an atom of a step's edge and a top atom bonded to it (C and Si), which are bare. What it costs to uncover a site isn't counted. In the equation, * marks a group on the surface.", "molecules": ["germane"], "series": [{"series": "dissociative adsorption, as the reaction changes (crystal: 4H-SiC; face: (0001) with bilayer steps; cover of the other sites: H; at an atom of a step's edge and a top atom bonded to it (bare C and bare Si))", "what_changes": "the reaction", "here": "GeH₄(g) → GeH₃* + H*"}, {"series": "dissociative adsorption, as the site changes (reaction: GeH₄(g) → GeH₃* + H*; crystal: 4H-SiC; face: (0001) with bilayer steps; cover of the other sites: H)", "what_changes": "the site", "here": "at an atom of a step's edge and a top atom bonded to it (bare C and bare Si)"}, {"series": "dissociative adsorption, as the face changes (reaction: GeH₄(g) → GeH₃* + H*; crystal: 4H-SiC; cover of the other sites: H; site: an atom of a step's edge and a top atom bonded to it)", "what_changes": "the face", "here": "(0001) with bilayer steps, at an atom of a step's edge and a top atom bonded to it (bare C and bare Si)"}], "method": {"slab": "The slab has 6 atomic layers, and was built at the bulk's r²SCAN+rVV10 lattice constants. Its lowest two layers are held, as is the underside's ending of H. The top's reconstruction and cover were chosen, and weren't tested against others. For this record DFT relaxed all but the 96 held atoms of the slab's 222 (Si₈₀C₈₀H₆₂), in a periodic cell of 12.30 by 21.30 Å at 90° (2.62 nm²) that is 22.5 Å high.", "dft": "Plane-wave PAW DFT in our DFT code, with a cutoff of 510 eV (around which the plane waves fade out), the single k-point (0.25, 0.25), Gaussian smearing of 0.02 eV and a dipole correction. Each gas is one molecule in a box, at the same cutoff. Structures were converged on r²SCAN+rVV10's own forces, to 0.03 eV/Å unless a doubt says otherwise, by our optimiser, in which a learned potential only chooses the next point. Each energy is then a single point with a search for lower electronic states, magnetic ones included. The values in HSE06-D3(BJ), rev-vdW-DF2, RPBE and ωB97M-V are such single points on r²SCAN+rVV10's structures, and not those methods' own minima or saddles. RPBE has no dispersion term, so can put a state that dispersion binds, as it does a large adsorbed molecule, far too high.", "search": "Paths were searched with the potential PET-MAD (PET-MAD-S 1.6, learned from r²SCAN without spin), with D3(BJ) added. From 2 choices of reacting atoms it relaxed 99 poses with the bonds half made, tried to climb from 9 of them to saddles, and drove the bonds from 10 other starts, and found 11 paths, repeats included. The choices were of these sorts: GeH₃ goes to the C atom and H to the Si atom; GeH₃ goes to the Si atom and H to the C atom. 2 of the lowest paths were then tried in DFT. The record gives one that runs downhill from the gas if there is one, and otherwise the lowest, preferring those without side reactions. Each saddle has a negative curvature in DFT, and was followed down on both sides. A lower path, or another reaction altogether, may exist. Any barrier between the gas and the path's start wasn't searched for in DFT.", "zero_point_terms": "They are harmonic, from the vibrations of 15 atoms at and around the reacting bonds, with all the others held. Each is for r²SCAN+rVV10's own states, and needn't suit a method whose value is between others.", "warnings": "The optimiser's points go through the program's interface for dynamics, which can warn of a trajectory's energy whenever the search jumps to an unrelated structure. A real change of electronic state at a given structure shows against its single point, and is then listed as a doubt."}, "known_errors": ["This sort of step missed our check against measurements. Against 3 measured activation energies of hydrides' and HCl's sticking on Si(001) and Ge(001), with zero-point terms added and the lowest of our mechanisms for each, r²SCAN+rVV10 was off by 0.33 eV on average (98% of their mean size), and too low in each. On the same structures the error was 0.26 eV (77%) in HSE06-D3(BJ), 0.21 eV (62%) in rev-vdW-DF2, 0.19 eV (57%) in RPBE. An apparent activation energy of sticking is only a rough measure of the saddle's energy from the gas.", "In 94 random steps of this kind, a second search with two to four times the tries found a path more than 0.1 eV lower, or one with no barrier, in 6, where barriers averaged 1.0 eV. Six slower ones hadn't ended, and neither search can find a mechanism that wasn't among its routes.", "On our structures, mostly of non-metals, VASP's single points repeated 133 of r²SCAN+rVV10's barriers to 0.008 eV on average (1% of their mean size), and 159 reaction energies to 0.012 eV (1%). A finer k-mesh moved such values by under 0.01 eV on average (under 1%), and by 0.17 eV at most.", "Energies are electronic ones, extrapolated to no smearing, with no zero-point, thermal or entropy terms and no spin–orbit coupling. They hold for this slab and coverage, and the slab's size wasn't varied for this case."], "reacting_bonds": {"site_and_mechanism": "GeH₃ goes to the C atom and H to the Si atom", "bonds_to_form": ["Ge223–C30", "H224–Si15"], "bonds_to_break": ["Ge223–H224"]}, "outcome": "One saddle was found on the path.", "values": [{"quantity": "barrier", "definition": "The energy of the saddle less that of the path's start.", "eV": {"r²SCAN+rVV10": 0.31, "HSE06-D3(BJ)": 0.23, "rev-vdW-DF2": 0.3, "RPBE": 0.39, "ωB97M-V": 0.31}, "agreement": "The slab's 4 methods with dispersion span 0.08 eV, or 26% of r²SCAN+rVV10's value.", "zero_point_term_to_add_eV": {"r²SCAN+rVV10": -0.01}}, {"quantity": "saddle's energy from the gas", "definition": "The energy of the saddle less that of the reactants apart. It's negative where the saddle lies below the gas's level.", "eV": {"r²SCAN+rVV10": -0.19, "HSE06-D3(BJ)": -0.37, "rev-vdW-DF2": -0.15, "RPBE": 0.36, "ωB97M-V": -0.19}, "agreement": "The slab's 4 methods with dispersion agree on the sign, and span 0.22 eV, or 116% of r²SCAN+rVV10's value. RPBE, without dispersion, has the opposite sign to r²SCAN+rVV10.", "zero_point_term_to_add_eV": {"r²SCAN+rVV10": 0.04}}, {"quantity": "reverse barrier", "definition": "The energy of the saddle less that of the path's end.", "eV": {"r²SCAN+rVV10": 2.27, "HSE06-D3(BJ)": 2.33, "rev-vdW-DF2": 2.16, "RPBE": 1.96, "ωB97M-V": 2.43}, "agreement": "The slab's 4 methods with dispersion span 0.27 eV, or 12% of r²SCAN+rVV10's value.", "zero_point_term_to_add_eV": {"r²SCAN+rVV10": -0.07}}, {"quantity": "adsorption energy", "definition": "The energy of the path's start less that of the reactants apart. It's negative where the gas binds, before it reacts. Only places near the reacting sites were searched.", "eV": {"r²SCAN+rVV10": -0.5, "HSE06-D3(BJ)": -0.6, "rev-vdW-DF2": -0.44, "RPBE": -0.03, "ωB97M-V": -0.5}, "agreement": "The slab's 4 methods with dispersion agree on the sign, and span 0.16 eV, or 32% of r²SCAN+rVV10's value.", "zero_point_term_to_add_eV": {"r²SCAN+rVV10": 0.05}}, {"quantity": "reaction energy", "definition": "The energy of the path's end less that of the reactants apart. It's negative where the step releases energy. The product is the minimum in which this path ends, and may not be the lowest.", "eV": {"r²SCAN+rVV10": -2.46, "HSE06-D3(BJ)": -2.7, "rev-vdW-DF2": -2.31, "RPBE": -1.59, "ωB97M-V": -2.62}, "agreement": "The slab's 4 methods with dispersion agree on the sign, and span 0.39 eV, or 16% of r²SCAN+rVV10's value. RPBE, without dispersion, has the same sign as r²SCAN+rVV10.", "zero_point_term_to_add_eV": {"r²SCAN+rVV10": 0.11}}, {"quantity": "reaction energy to the lowest product found", "definition": "The same equation's energy, to the lowest product of a separate search over sites and conformers, which a learned potential proposed and DFT relaxed. No path to that product was calculated. This case's series take this value. Its route or site, before it relaxed: GeH₃ goes to the Si atom and H to the C atom. In it Si15 is bonded to C31, C30, C27 and Ge223; C30 is bonded to H224, Si14, Si46 and Si15; Ge223 is bonded to H227, H226, H225 and Si15; H224 is bonded to C30.", "eV": {"r²SCAN+rVV10": -3.06, "HSE06-D3(BJ)": -3.26, "rev-vdW-DF2": -2.91, "RPBE": -2.42, "ωB97M-V": -3.14}, "agreement": "The slab's 4 methods with dispersion agree on the sign, and span 0.35 eV, or 11% of r²SCAN+rVV10's value. RPBE, without dispersion, has the same sign as r²SCAN+rVV10."}], "rate_constants": {"about": "log₁₀ of rates in s⁻¹ over one saddle at one site, by harmonic transition-state theory. Each takes its method's energies, and r²SCAN+rVV10's quantum vibrations of the atoms that the zero-point terms cover, with those under 50 cm⁻¹ raised to that. The spread is that of the methods with dispersion. It isn't the whole error, since tunnelling, other paths, anharmonic motion and the other atoms' entropy are left out. None is given where a barrier is too low for the theory, or from a molecule that the method binds by under 3kT. They haven't been checked against measurements, and aren't rates of growth or etching.", "tables": [{"of": "From the gas over the saddle. It's for a free site and an ideal gas at 1 Torr, and holds while adsorbed molecules mostly desorb again. None is given where they would mostly fill the site.", "rates": [{"celsius": 1100, "log10_per_second": {"r²SCAN+rVV10": 3.0, "HSE06-D3(BJ)": 3.7, "rev-vdW-DF2": 2.8, "RPBE": 1.0, "ωB97M-V": 3.0}, "spread_in_decades": 0.9}, {"celsius": 1350, "log10_per_second": {"r²SCAN+rVV10": 3.0, "HSE06-D3(BJ)": 3.6, "rev-vdW-DF2": 2.9, "RPBE": 1.3, "ωB97M-V": 3.0}, "spread_in_decades": 0.7}, {"celsius": 1600, "log10_per_second": {"r²SCAN+rVV10": 3.1, "HSE06-D3(BJ)": 3.5, "rev-vdW-DF2": 2.9, "RPBE": 1.6, "ωB97M-V": 3.1}, "spread_in_decades": 0.6}]}, {"of": "From the path's start over the saddle. The molecule can desorb instead, so this doesn't rank gases by how readily they react.", "rates": [{"celsius": 1100, "log10_per_second": {"r²SCAN+rVV10": 10.6, "HSE06-D3(BJ)": 10.9, "rev-vdW-DF2": 10.7, "RPBE": null, "ωB97M-V": 10.6}, "spread_in_decades": 0.3}, {"celsius": 1350, "log10_per_second": {"r²SCAN+rVV10": 10.8, "HSE06-D3(BJ)": 11.0, "rev-vdW-DF2": null, "RPBE": null, "ωB97M-V": 10.8}}, {"celsius": 1600, "log10_per_second": {"r²SCAN+rVV10": null, "HSE06-D3(BJ)": 11.1, "rev-vdW-DF2": null, "RPBE": null, "ωB97M-V": null}}]}, {"of": "Backwards from the path's end over the saddle.", "rates": [{"celsius": 1100, "log10_per_second": {"r²SCAN+rVV10": 5.2, "HSE06-D3(BJ)": 5.0, "rev-vdW-DF2": 5.6, "RPBE": 6.3, "ωB97M-V": 4.6}, "spread_in_decades": 1.0}, {"celsius": 1350, "log10_per_second": {"r²SCAN+rVV10": 6.4, "HSE06-D3(BJ)": 6.3, "rev-vdW-DF2": 6.8, "RPBE": 7.4, "ωB97M-V": 5.9}, "spread_in_decades": 0.9}, {"celsius": 1600, "log10_per_second": {"r²SCAN+rVV10": 7.4, "HSE06-D3(BJ)": 7.2, "rev-vdW-DF2": 7.7, "RPBE": 8.2, "ωB97M-V": 6.9}, "spread_in_decades": 0.8}]}]}, "states": {"about": "All of these are r²SCAN+rVV10's, unless a key names another method. An atom's number is its place in the cell, and a bonded neighbour is any atom within about 1.3 times the sum of the covalent radii, which at a saddle can be a mere contact. Energies count from the surface before the step, with any arriving gas far away. An imaginary wavenumber is from DFT's curvature along a direction that the optimiser's model gave, so its size is a lower limit. Stiff vibrations are the harmonic ones above 1300 cm⁻¹, of the atoms around the reacting bonds alone. Bader's charges are left out where their basins were doubtful, and on a slab with covalent bonds between like atoms, where their signs can mislead. Löwdin's are on another scale, and are too positive by the electrons that their orbitals miss, as their mean shows. A slab's gap and edges are those of the whole thin slab at its k-points, surface states and underside included, so they aren't the material's own. Those points omit Γ, so they can overstate even the slab's gap, and serve only to compare states. Where a molecule has no bound empty level, its LUMO is a state of its box. The dipole is the whole cell's, and is positive where its positive end is on top.", "in_order": [{"state": "the surface before the step", "is": "a minimum", "stiff_vibrations_per_cm": [2165, 3042], "bonded_neighbours_Å": {"Si15": "C30 1.73, C31 1.83, C27 1.84", "C30": "Si15 1.73, Si14 1.83, Si46 1.84"}, "loewdin_charges_e": {"Si15": 1.16, "C30": -1.04, "mean of all atoms": 0.04}, "gap_eV": {"r²SCAN+rVV10": 2.05, "HSE06-D3(BJ)": 2.69}, "band_edges_from_the_vacuum_eV": {"r²SCAN+rVV10": {"highest_filled": -5.47, "lowest_empty": -3.43}, "HSE06-D3(BJ)": {"highest_filled": -5.84, "lowest_empty": -3.14}}, "dipole_e_Å": -2.35}, {"state": "the arriving gas", "is": "a molecule of GeH₄", "lengths_Å": {"Ge223–H224": 1.52}, "stiff_vibrations_per_cm": [2165, 2175, 2176, 2176], "bonded_neighbours_Å": {"Ge223": "H224 1.52, H227 1.52, H226 1.52, H225 1.52", "H224": "Ge223 1.52"}, "loewdin_charges_e": {"Ge223": 0.39, "H224": -0.04, "mean of all atoms": 0.04}, "homo_lumo_gap_eV": {"r²SCAN+rVV10": 8.5, "HSE06-D3(BJ)": 8.66}}, {"state": "the path's start", "is": "a minimum", "energy_eV": -0.5, "lengths_Å": {"Ge223–C30": 3.79, "H224–Si15": 1.85, "Ge223–H224": 1.58}, "stiff_vibrations_per_cm": [1893, 2135, 2177, 2208, 2227, 3030], "bonded_neighbours_Å": {"Si15": "C30 1.75, C31 1.84, C27 1.86, H224 1.85", "C30": "Si15 1.75, Si14 1.82, Si46 1.83", "Ge223": "H225 1.51, H227 1.51, H226 1.52, H224 1.58", "H224": "Ge223 1.58, Si15 1.85"}, "loewdin_charges_e": {"Si15": 1.12, "C30": -1.07, "Ge223": 0.52, "H224": -0.09, "mean of all atoms": 0.04}, "gap_eV": {"r²SCAN+rVV10": 2.2, "HSE06-D3(BJ)": 2.83}, "dipole_e_Å": -1.85}, {"state": "the saddle", "is": "a saddle", "energy_eV": -0.19, "lengths_Å": {"Ge223–C30": 2.76, "H224–Si15": 1.65, "Ge223–H224": 1.76}, "angles_deg": {"H224–Ge223–C30": 66, "Ge223–H224–Si15": 110}, "imaginary_wavenumber_per_cm": 188, "stiff_vibrations_per_cm": [1555, 2076, 2120, 2172, 2218, 3033], "bonded_neighbours_Å": {"Si15": "H224 1.65, C30 1.78, C31 1.86, C27 1.87, Ge223 2.79", "C30": "Si15 1.78, Si14 1.83, Si46 1.84", "Ge223": "H225 1.51, H227 1.51, H226 1.54, H224 1.76, Si15 2.79", "H224": "Si15 1.65, Ge223 1.76"}, "loewdin_charges_e": {"Si15": 1.09, "C30": -1.07, "Ge223": 0.6, "H224": -0.09, "mean of all atoms": 0.04}, "gap_eV": {"r²SCAN+rVV10": 2.18, "HSE06-D3(BJ)": 2.8}, "dipole_e_Å": -2.08}, {"state": "the path's end", "is": "a minimum", "energy_eV": -2.46, "lengths_Å": {"Ge223–C30": 2.02, "H224–Si15": 1.49, "Ge223–H224": 3.14}, "stiff_vibrations_per_cm": [2119, 2127, 2169, 2187, 2209, 3008], "bonded_neighbours_Å": {"Si15": "H224 1.49, C31 1.88, C27 1.88, C30 1.89", "C30": "Si14 1.89, Si15 1.89, Si46 1.92, Ge223 2.02", "Ge223": "H227 1.51, H226 1.53, H225 1.53, C30 2.02, Si14 2.98", "H224": "Si15 1.49"}, "loewdin_charges_e": {"Si15": 0.97, "C30": -0.95, "Ge223": 0.5, "H224": -0.1, "mean of all atoms": 0.04}, "gap_eV": {"r²SCAN+rVV10": 3.35, "HSE06-D3(BJ)": 3.98}, "dipole_e_Å": -2.39, "other_bonds_since_the_reactants": "Si14–Ge223 formed"}]}, "structures": {"about": "Positions in Å of the reacting groups and the atoms that hold them, with the vacuum along +z. The slab is periodic in its plane, so two bonded atoms may be printed a cell apart. The minima and saddles are r²SCAN+rVV10's.", "the path's start": "Si14 3.12 8.80 12.73; Si15 6.09 8.81 12.50; C27 6.16 6.99 12.14; C30 4.60 9.66 12.12; C31 7.69 9.64 12.11; Si46 4.61 9.77 10.29; Ge223 6.20 9.59 15.55; H224 6.17 8.59 14.33; H225 4.75 9.87 15.87; H226 6.94 8.82 16.64; H227 6.96 10.80 15.06", "the saddle": "Si14 3.11 8.79 12.72; Si15 6.09 8.81 12.57; C27 6.16 6.99 12.15; C30 4.60 9.66 12.12; C31 7.69 9.63 12.11; Si46 4.60 9.77 10.28; Ge223 5.42 10.65 14.56; H224 6.02 9.03 14.21; H225 3.94 10.86 14.72; H226 6.05 10.42 15.95; H227 6.22 11.71 13.83", "the path's end": "Si14 3.07 8.74 12.75; Si15 6.15 8.74 12.76; C27 6.15 6.98 12.11; C30 4.60 9.69 12.21; C31 7.68 9.63 12.12; Si46 4.61 9.78 10.30; Ge223 4.52 11.23 13.51; H224 6.18 8.67 14.24; H225 3.11 11.25 14.12; H226 5.51 10.90 14.62; H227 4.81 12.62 13.00"}, "run_times": ["relaxations with the learned potential PET-MAD and D3(BJ) (222 atoms): 56 s on 8 vCPUs (AMD EPYC).", "search for the step's paths with the learned potential PET-MAD and D3(BJ) (227 atoms): 6,004 s on 16 vCPUs (AMD EPYC).", "r²SCAN+rVV10 relaxation in our DFT code, with the learned potential PET-MAD choosing the steps, 6 runs (222 to 227 atoms): 105 to 318 s each on 16 vCPUs (AMD EPYC, AMD EPYC 9755, Intel Xeon).", "r²SCAN+rVV10 single point in our DFT code, with a search for lower electronic states, 9 runs (222 to 227 atoms): 126 to 426 s each on 16 vCPUs (AMD EPYC, Intel Xeon).", "r²SCAN+rVV10 relaxation of a molecule in our DFT code, with the learned potential PET-MAD choosing the steps (5 atoms): 18 s on 8 vCPUs (AMD EPYC).", "r²SCAN+rVV10 single point of a molecule in our DFT code, with a search for lower electronic states (5 atoms): 19 s on 8 vCPUs (AMD EPYC).", "r²SCAN+rVV10 search for saddles and their ends in our DFT code, with the learned potential PET-MAD choosing the steps (227 atoms): 705 s on 16 vCPUs (AMD EPYC).", "rev-vdW-DF2 single point of a molecule in our DFT code, with a search for lower electronic states (5 atoms): 11 s on 8 vCPUs (AMD EPYC).", "RPBE single point of a molecule in our DFT code, with a search for lower electronic states (5 atoms): 6 s on 8 vCPUs (AMD EPYC).", "HSE06-D3(BJ) single point of a molecule in our DFT code, with a search for lower electronic states (5 atoms): 16 s on 8 vCPUs (AMD EPYC).", "ωB97M-V single point of a molecule in our DFT code, with a search for lower electronic states (5 atoms): 36 s on 8 vCPUs (AMD EPYC).", "rev-vdW-DF2 single point in our DFT code, with a search for lower electronic states, 2 runs (222 to 227 atoms): 130 to 152 s each on 16 vCPUs (AMD EPYC, Intel Xeon).", "RPBE single point in our DFT code, with a search for lower electronic states, 2 runs (222 to 227 atoms): 88 to 99 s each on 16 vCPUs (AMD EPYC).", "HSE06-D3(BJ) single point in our DFT code, with a search for lower electronic states (222 atoms): 28 s on one H200.", "ωB97M-V single point in our DFT code, with a search for lower electronic states (222 atoms): 86 s on one H200.", "rev-vdW-DF2 single points on 3 structures in our DFT code, with a search for lower electronic states (227 atoms): 600 s on 16 vCPUs (Intel Xeon 6975P-C).", "RPBE single points on 3 structures in our DFT code, with a search for lower electronic states (227 atoms): 320 s on 16 vCPUs (AMD EPYC).", "HSE06-D3(BJ) single points on 3 structures in our DFT code, with a search for lower electronic states (227 atoms): 2,685 s on 16 vCPUs (AMD EPYC).", "a run of our DFT code that needed more memory, 2 runs (227 atoms): 1,850 to 2,811 s each on 16 vCPUs (AMD EPYC 9755, Intel Xeon).", "ωB97M-V single points on 3 structures in our DFT code, with a search for lower electronic states (227 atoms): 6,202 s on 32 vCPUs (AMD EPYC).", "r²SCAN+rVV10 force constants by finite differences in our DFT code, 4 runs (222 to 227 atoms): 1,119 to 2,959 s each on 16 vCPUs (AMD EPYC, AMD EPYC 9755, Intel Xeon).", "r²SCAN+rVV10 force constants by finite differences in our DFT code (5 atoms): 53 s on 8 vCPUs (AMD EPYC).", "search for the lowest product with the learned potential PET-MAD and D3(BJ) (227 atoms): 404 s on 16 vCPUs (AMD EPYC).", "HSE06-D3(BJ) single point in our DFT code, with a search for lower electronic states (227 atoms): 1,198 s on 16 vCPUs (AMD EPYC).", "ωB97M-V single point in our DFT code, with a search for lower electronic states (227 atoms): 3,813 s on 32 vCPUs (Intel Xeon)."]}